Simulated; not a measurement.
{"property": "hyperfine couplings of a paramagnetic defect, as ESR and ENDOR would see them", "host": "α-quartz SiO₂", "formula": "SiO2", "defect": "Cr on a site of Si", "symbol": "Cr_Si", "charge": 0, "spin_S": "1", "method": "Every coupling is calculated by DFT, and not measured, in the plane-wave PAW program VASP 6.6.1 (a patched build), with the tensors as in Szász, Hornos, Marsman and Gali (Phys. Rev. B 88, 075202). Each is under its method's name: the screened hybrid HSE06; DD-PBE0, an unscreened hybrid with a share of 1/ε∞ = 0.417 of exact exchange (with ε∞ from r²SCAN in our DFT code); the meta-GGA r²SCAN; or the GGA PBEsol. With less exact exchange a trapped carrier tends to spread further. The cell has 144 sites, on r²SCAN's lattice from our DFT code, with the Γ point alone, a cutoff of 400 eV and the PAW files Cr_pv, O and Si_GW. The starting structure and the spin came from an earlier search over sites, shapes and spins, in r²SCAN and HSE06 in our DFT code. HSE06 relaxed it at that spin, aiming at forces under 0.05 eV/Å. Each method was then made self-consistent at that one structure and spin, from HSE06's orbitals. The contact term includes VASP's perturbative term for the core's polarisation at Cr and O, which VASP finds with a GGA's potential in every method. It leaves out the frozen core's polarisation at Si. No zero-field splitting is given, since this method can't give one for spins on heavier atoms or on separate anions. The calculation is scalar-relativistic, with no spin–orbit coupling, and so has no g shift and no orbital term. It has no vibrations either. Nuclear spins, moments and abundances are from EasySpin's table, after Stone (IAEA INDC(NDS)-0658 and 0650).", "lab_check": "For transition-metal guests' own nuclei, the method missed its check against 28 measured couplings: HSE06's median error in a coupling's size was 39%, with 8 within 30%. DD-PBE0's was 39%, r²SCAN's 51% and PBEsol's 48%. Even the 16 d³ and d⁵ ions of V to Fe, which have little orbital moment, were all too small in size in HSE06, by 30 to 57%. The 5 d⁷ and d⁸ ions of Co, Ni and Cu, whose orbital term is left out, were all too large, by 15 to 216%. For nuclei other than transition-metal guests' own, the method passed its check against 73 measured couplings of 45 centres: HSE06's median error in a coupling's size was 7%, with 65 within 30%. DD-PBE0's was 7%, r²SCAN's 10% and PBEsol's 19%. HSE06's median error in 16 measured quadrupole couplings' sizes was 8%, and 58 of 71 centres had the point group of their source's model. Signs weren't checked, and many of the measured values were read from abstracts or from others' tables. Another 8 measured centres have no finished calculation.", "known_error": "In tests in HSE06 on a few centres, the largest coupling of the atom with the most spin changed by up to 7% in a cell twice as large (5 centres, in SiC, AlN, Si₃N₄ and HfO₂), by up to 3% with a higher cutoff and finer grids (9 centres), and by under 1% when relaxed further (10). In the first two of those tests, weaker couplings changed by up to 11% and 6%. All of those were at the Γ point. For five more centres in smaller cells of InGaZnO₄, In₂O₃ and ZnO, three of them at a mean-value point, the higher cutoff and finer grids changed none by over 4%. In narrower gaps the spin reaches further, and the errors are larger: for Se⁺ in Si, in PBEsol, 512 sites on a mesh changed the nearest Si's coupling by about 20%, and a weaker one by over a factor of two. Each PAW file was tested on a few small radicals or free ions, against all-electron X2C in PySCF in the same functional, with the coupling's operator by our own code. Each isotope below has VASP's error in a for the worst test with s-like spin, and for the worst with pure p or d spin, whose a comes from polarisation alone, where there was such a test. Those errors are percentages of the all-electron HSE06 value, and a positive one lies on the side away from zero. With p or d spin, much of r²SCAN's and PBEsol's difference from HSE06 in a is this error in the core's treatment, so b and the atoms' spins compare the functionals more fairly. The field gradients weren't tested in that way. Quadrupole couplings of B, Zn, Ga, Ge and In may be somewhat off. Searching 47 defects again, with three times the random moves, found a state that was over 0.1 eV lower at 5 of their 154 stable charges (3%), all in oxides.", "definitions": "Couplings are for H = S·A·I, with the state's whole spin S, and include the sign of the isotope's magnetic moment. The isotropic part a is the contact term. The axial part b is half of the dipolar principal value of largest size, so an axial tensor has a + 2b along its axis and a − b across it. At g = 2, 28.0 MHz splits a line by 1 mT. Vzz is the electric field gradient's principal value of largest size, and η is |Vxx − Vyy|/|Vzz|. In the methods other than HSE06, b and Vzz are from the principal values whose axes lie nearest to HSE06's. An atom's spin is the net spin, in electrons, of all the space that is nearer to it than to any other atom, so a vacancy's is shared among its neighbours. The parts by angular momentum are those within its PAW sphere, which misses much of a diffuse orbital and can take in some of a neighbour's. Places are in Å from the defect's middle. They and the axes are in the Cartesian frame of the primitive cell below. A small v is a vacancy.", "notes": ["For Cr in DD-PBE0 and Cr in r²SCAN we replaced the core term by that atom's d spin times the ratio of the two in the other methods. ", "Spin lies in the d shell of Cr. Except in high-spin d⁵ and octahedral d³, the missing orbital term can change its couplings by up to a factor of three, or even their sign."], "structure_in_HSE06": {"in_words": "One Cr lies on a 4-fold site of Si, with 4 O at 1.74 Å.", "atoms_as_element_x_y_z_spin": ["Cr 0.00 0.00 0.00 1.81", "O -0.57 1.52 -0.63 0.04", "O 1.60 0.28 0.63 0.04", "O 0.01 -1.18 -1.28 0.04", "O -1.02 -0.58 1.29 0.04"]}, "spin_on_all_atoms_by_element": {"HSE06": {"Cr": 1.81, "O": 0.17, "Si": 0.02}, "DD-PBE0": {"Cr": 1.85, "O": 0.14, "Si": 0.01}, "r²SCAN": {"Cr": 1.78, "O": 0.2, "Si": 0.02}, "PBEsol": {"Cr": 1.72, "O": 0.25, "Si": 0.03}}, "isotopes": {"⁵³Cr": {"I": "3/2", "γ/2π_MHz/T": -2.411, "Q_barn": -0.15, "natural_abundance_percent": 9.501, "tests_on_radicals": {"with pure d spin": {"all_electron_a_in_HSE06_MHz": 62.9, "VASP's_error_percent": {"HSE06": 1, "r²SCAN": 27, "PBEsol": 7}}}}, "¹⁷O": {"I": "5/2", "γ/2π_MHz/T": -5.774, "Q_barn": -0.0256, "natural_abundance_percent": 0.038, "tests_on_radicals": {"with s-like spin": {"all_electron_a_in_HSE06_MHz": -275, "VASP's_error_percent": {"HSE06": 3, "r²SCAN": 15, "PBEsol": 6}}, "with pure p spin": {"all_electron_a_in_HSE06_MHz": -58.8, "VASP's_error_percent": {"HSE06": 5, "r²SCAN": 69, "PBEsol": 19}}, "VASP's_error_in_b_in_HSE06_percent": 2}}, "²⁹Si": {"I": "1/2", "γ/2π_MHz/T": -8.465, "natural_abundance_percent": 4.6832, "tests_on_radicals": {"with s-like spin": {"all_electron_a_in_HSE06_MHz": -416, "VASP's_error_percent": {"HSE06": 1, "r²SCAN": -5, "PBEsol": 2}}, "with pure p spin": {"all_electron_a_in_HSE06_MHz": -145, "VASP's_error_percent": {"HSE06": 3, "r²SCAN": -15, "PBEsol": 8}}, "VASP's_error_in_b_in_HSE06_percent": -1}}}, "about_the_shells": "No symmetry was imposed on the runs. The approximate point group has those of the crystal's operations that keep the nearby atoms within 0.07 Å (0.2 Å in a flexible network, if its bonds match), and the main spins and their couplings within 15%, in HSE06 or on a mesh if one was run. Spins and tensors are averaged over it, since the supercell and its k-point often have less symmetry than the defect. Where they split like nuclei by more than that, the group found is too low. A shell is the nuclei of one element that lie about as far from the defect's middle and whose principal values match within about 5% of the largest, by symmetry or by chance. Its values are their mean, and its place, neighbours and axis are those of one of them. Only the defect's own atoms, those with the most spin and the most strongly coupled are given, and none that lies nearly as close to the defect's image in the next cell. The values are for one frozen structure, whose spin can be gathered on fewer atoms than ESR finds. A real centre that hops or tunnels between like distortions shows their average, and one on another of the host's sites may differ.", "approximate_point_group": "C2", "shells": [{"nucleus": "⁵³Cr", "count": 1, "role": "the defect's own and the one with the most spin in HSE06", "place_Å": "0.00 0.00 0.00", "neighbours": "4 O at 1.74 Å", "spin_on_each_atom": {"HSE06": 1.807, "DD-PBE0": 1.849, "r²SCAN": 1.776, "PBEsol": 1.719}, "spin_in_its_sphere_in_HSE06": {"s": 0.015, "p": 0.006, "d": 1.804}, "isotropic_a_MHz": {"HSE06": 25.8, "DD-PBE0": 24.8, "r²SCAN": 22.2, "PBEsol": 24.6}, "core's_part_of_a_in_HSE06_MHz": 50.0, "axial_b_MHz": {"HSE06": -0.35, "DD-PBE0": -0.34, "r²SCAN": -0.42, "PBEsol": -0.42}, "principal_values_in_HSE06_MHz": [26.2, 26.1, 25.1], "axis_of_b_in_HSE06": "0.75 -0.43 0.49", "quadrupole_coupling_eQVzz/h_MHz": {"HSE06": 2.39, "DD-PBE0": 2.37, "r²SCAN": 2.23, "PBEsol": 2.2}, "η_in_HSE06": 0.51}, {"nucleus": "¹⁷O", "count": 2, "place_Å": "-0.57 1.52 -0.63", "from_the_nearest_atom_with_the_most_spin_Å": 1.74, "neighbours": "1 Si at 1.62 Å and 1 Cr at 1.74 Å", "spin_on_each_atom": {"HSE06": 0.045, "DD-PBE0": 0.036, "r²SCAN": 0.052, "PBEsol": 0.063}, "spin_in_its_sphere_in_HSE06": {"p": 0.024}, "isotropic_a_MHz": {"HSE06": 1.55, "DD-PBE0": 1.84, "r²SCAN": -1.54, "PBEsol": 1.83}, "core's_part_of_a_in_HSE06_MHz": 2.47, "axial_b_MHz": {"HSE06": 3.44, "DD-PBE0": 3.47, "r²SCAN": 3.25, "PBEsol": 3.33}, "principal_values_in_HSE06_MHz": [8.42, -3.52, -0.25], "axis_of_b_in_HSE06": "-0.38 0.85 -0.37", "quadrupole_coupling_eQVzz/h_MHz": {"HSE06": -4.53, "DD-PBE0": -4.66, "r²SCAN": -4.26, "PBEsol": -4.13}, "η_in_HSE06": 0.33}, {"nucleus": "¹⁷O", "count": 2, "place_Å": "0.01 -1.18 -1.28", "from_the_nearest_atom_with_the_most_spin_Å": 1.74, "neighbours": "1 Si at 1.62 Å and 1 Cr at 1.74 Å", "spin_on_each_atom": {"HSE06": 0.039, "DD-PBE0": 0.031, "r²SCAN": 0.045, "PBEsol": 0.055}, "spin_in_its_sphere_in_HSE06": {"p": 0.019}, "isotropic_a_MHz": {"HSE06": 1.77, "DD-PBE0": 2.11, "r²SCAN": -0.93, "PBEsol": 2.02}, "core's_part_of_a_in_HSE06_MHz": 2.04, "axial_b_MHz": {"HSE06": 3.12, "DD-PBE0": 3.2, "r²SCAN": 2.92, "PBEsol": 2.9}, "principal_values_in_HSE06_MHz": [8.02, -2.79, 0.1], "axis_of_b_in_HSE06": "0.02 0.67 0.75", "quadrupole_coupling_eQVzz/h_MHz": {"HSE06": -4.39, "DD-PBE0": -4.55, "r²SCAN": -4.09, "PBEsol": -3.95}, "η_in_HSE06": 0.45}, {"nucleus": "²⁹Si", "count": 2, "place_Å": "-1.53 2.03 -1.84", "from_the_nearest_atom_with_the_most_spin_Å": 3.13, "neighbours": "4 O at 1.61 to 1.62 Å", "spin_on_each_atom": {"HSE06": 0.005, "DD-PBE0": 0.004, "r²SCAN": 0.006, "PBEsol": 0.007}, "spin_in_its_sphere_in_HSE06": {"s": 0.001, "p": 0.002, "d": 0.001}, "isotropic_a_MHz": {"HSE06": -4.83, "DD-PBE0": -3.76, "r²SCAN": -5.97, "PBEsol": -7.51}, "axial_b_MHz": {"HSE06": -0.8, "DD-PBE0": -0.77, "r²SCAN": -0.83, "PBEsol": -0.85}, "principal_values_in_HSE06_MHz": [-6.43, -4.34, -3.72], "axis_of_b_in_HSE06": "-0.42 0.73 -0.55"}, {"nucleus": "²⁹Si", "count": 2, "place_Å": "1.00 -2.33 -1.84", "from_the_nearest_atom_with_the_most_spin_Å": 3.13, "neighbours": "4 O at 1.61 to 1.62 Å", "spin_on_each_atom": {"HSE06": 0.005, "DD-PBE0": 0.004, "r²SCAN": 0.005, "PBEsol": 0.007}, "spin_in_its_sphere_in_HSE06": {"s": 0.001, "p": 0.002, "d": 0.001}, "isotropic_a_MHz": {"HSE06": -4.32, "DD-PBE0": -3.31, "r²SCAN": -5.39, "PBEsol": -6.76}, "axial_b_MHz": {"HSE06": -0.8, "DD-PBE0": -0.78, "r²SCAN": -0.82, "PBEsol": -0.85}, "principal_values_in_HSE06_MHz": [-5.92, -3.83, -3.2], "axis_of_b_in_HSE06": "-0.26 0.71 0.66"}, {"nucleus": "¹⁷O", "count": 2, "place_Å": "-3.47 0.20 0.65", "from_the_nearest_atom_with_the_most_spin_Å": 3.53, "neighbours": "2 Si at 1.61 Å", "spin_on_each_atom": {"HSE06": 0.001, "DD-PBE0": 0.001, "r²SCAN": 0.001, "PBEsol": 0.002}, "spin_in_its_sphere_in_HSE06": {"p": 0.001}, "isotropic_a_MHz": {"HSE06": -0.68, "DD-PBE0": -0.54, "r²SCAN": -0.78, "PBEsol": -1.0}, "core's_part_of_a_in_HSE06_MHz": 0.05, "axial_b_MHz": {"HSE06": -0.27, "DD-PBE0": -0.27, "r²SCAN": -0.27, "PBEsol": -0.28}, "principal_values_in_HSE06_MHz": [-1.22, -0.43, -0.37], "axis_of_b_in_HSE06": "0.98 -0.18 -0.11", "quadrupole_coupling_eQVzz/h_MHz": {"HSE06": -5.41, "DD-PBE0": -5.5, "r²SCAN": -5.16, "PBEsol": -5.14}, "η_in_HSE06": 0.22}, {"nucleus": "¹⁷O", "count": 2, "place_Å": "-2.43 0.83 -2.43", "from_the_nearest_atom_with_the_most_spin_Å": 3.53, "neighbours": "2 Si at 1.61 to 1.62 Å", "spin_on_each_atom": {"HSE06": 0.001, "DD-PBE0": 0.001, "r²SCAN": 0.001, "PBEsol": 0.001}, "spin_in_its_sphere_in_HSE06": {"p": 0.001}, "isotropic_a_MHz": {"HSE06": -0.53, "DD-PBE0": -0.42, "r²SCAN": -0.65, "PBEsol": -0.82}, "core's_part_of_a_in_HSE06_MHz": 0.04, "axial_b_MHz": {"HSE06": -0.28, "DD-PBE0": -0.28, "r²SCAN": -0.28, "PBEsol": -0.3}, "principal_values_in_HSE06_MHz": [-1.09, -0.26, -0.23], "axis_of_b_in_HSE06": "0.71 -0.12 0.70", "quadrupole_coupling_eQVzz/h_MHz": {"HSE06": -5.43, "DD-PBE0": -5.51, "r²SCAN": -5.18, "PBEsol": -5.16}, "η_in_HSE06": 0.19}, {"nucleus": "¹⁷O", "count": 2, "place_Å": "-0.61 2.61 -3.03", "from_the_nearest_atom_with_the_most_spin_Å": 4.04, "neighbours": "2 Si at 1.61 Å", "spin_on_each_atom": {"HSE06": 0.001, "DD-PBE0": 0.001, "r²SCAN": 0.001, "PBEsol": 0.001}, "isotropic_a_MHz": {"HSE06": -0.61, "DD-PBE0": -0.48, "r²SCAN": -0.8, "PBEsol": -0.95}, "core's_part_of_a_in_HSE06_MHz": 0.02, "axial_b_MHz": {"HSE06": -0.22, "DD-PBE0": -0.21, "r²SCAN": -0.23, "PBEsol": -0.24}, "principal_values_in_HSE06_MHz": [-1.05, -0.43, -0.35], "axis_of_b_in_HSE06": "0.21 -0.67 0.72", "quadrupole_coupling_eQVzz/h_MHz": {"HSE06": -5.3, "DD-PBE0": -5.4, "r²SCAN": -5.06, "PBEsol": -5.03}, "η_in_HSE06": 0.24}], "agreement_between_methods": {"about": "Each is against HSE06. The overlap is 1 − Σ|s − s′|/Σ(|s| + |s′|) over all atoms, and is 1 where their spins are the same. The counts and the mean are over the shells above that have a principal value of 5 MHz or more in HSE06, and the mean is of the changes' sizes, in the principal value whose axis lies nearest to that of HSE06's largest.", "DD-PBE0": {"overlap_of_the_atoms'_spins": 0.98, "shells_with_the_same_sign_of_a": "5 of 5", "same_strongest_shell": true, "mean_change_in_the_largest_principal_value_percent": 10}, "r²SCAN": {"overlap_of_the_atoms'_spins": 0.98, "shells_with_the_same_sign_of_a": "3 of 5", "same_strongest_shell": true, "mean_change_in_the_largest_principal_value_percent": 26}, "PBEsol": {"overlap_of_the_atoms'_spins": 0.96, "shells_with_the_same_sign_of_a": "5 of 5", "same_strongest_shell": true, "mean_change_in_the_largest_principal_value_percent": 19}}, "host_crystal": {"space_group": "P3_221", "primitive_cell_Å": ["4.9192 0.0000 0.0000", "-2.4596 4.2602 0.0000", "0.0000 0.0000 5.4160"], "supercell_matrix": [[-2, 1, 0], [-2, -3, 0], [2, 1, 2]], "nearest_image_Å": 13}, "run_times": ["a rough start in PBEsol or PBEsol+U, an HSE06 relaxation, and the couplings in HSE06 and then in the three other methods, in VASP (144 atoms): 6,040 s on 16 vCPUs (Intel Xeon)."]}